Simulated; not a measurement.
{"material": "amorphous Zn₆₁In₃₂Al₇ oxide", "family": "amorphous oxide semiconductors", "design": {"base": "Zn", "second": "Al", "second_percent": 7, "third": "In", "third_percent": 32, "fourth": null, "fourth_percent": 0}, "nominal_atomic_percent": {"Al": 3.19, "In": 14.58, "O": 54.44, "Zn": 27.79}, "method": "One cell of this glass, which learned potentials quenched from the melt and DFT then relaxed. One cell's values scatter about the glass's. Springs kept the hot anions from pairing. So fast a quench leaves more disorder than a real glass has, and the composition may really crystallise or unmix. VASP then calculated the cells in r²SCAN+rVV10 at one k-point, without spin. A cell counts as relaxed if no force is over 0.15 eV/Å. A learned potential proposes how the ions follow a strain or a field, and directions in which it slides are pinned. That can leave one cell's modulus a fifth too high. The moduli are Voigt's averages, an upper bound. Neighbours are counted within 1.32 times the cation's usual distance to its three nearest anions, and their means are over the cations. The mean bond length averages each kind of bond's median. The formation energy is from the elements' crystals and molecules, whose runs had their own cutoff and k-meshes, with no correction. The electrons' responses are plain r²SCAN's. The spectrum is of independent electrons on a finer mesh, with the empty bands raised by HSE06's shift. Tauc's line is fitted where α is 30,000 to 200,000 per cm, and no gap is given where it ends well below the cells' lowest transitions. The index is at 633 nm, from ε∞ in a finite field, with that spectrum's dispersion.", "check_against_measurements": {"summary": "Against measurements on dense films and bulk glasses of oxides and oxynitrides, this method's mean error, and its root-mean-square error in a change, were: density 1% low and 5% (45 cases); Young's modulus 18% low and 21% (29 cases); index 1% high and 3% (34 cases); dielectric constant κ 3% low and 37% (76 cases); Tauc gap 13% low and 23% (31 cases, and 1 with no value). Over amorphous materials of all sorts, they were 1% high and 2% for 50 bond lengths, and 1% high and 13% for 53 coordination numbers. No formation energy or thermal conductivity was compared.", "properties": {"density": {"bar": "met", "least_change_taken_as_resolved": "12%"}, "Young's modulus": {"bar": "missed, with an error in a change of 21% (23% among films), against a bar of 11% and 64% for predicting no change", "least_change_taken_as_resolved": "26%"}, "refractive index": {"bar": "missed, with an error in a change of 4.1% among films, against a bar of 3.5% and 19% for predicting no change", "least_change_taken_as_resolved": "7%"}, "dielectric constant κ": {"bar": "missed, with an error in a change of 37% (45% among films), against a bar of 15% and 90% for predicting no change", "least_change_taken_as_resolved": "57%"}, "mean bond length": {"bar": "missed, with an error in a change of 2.7% among films, against a bar of 2% and 22% for predicting no change", "least_change_taken_as_resolved": "4%"}, "mean coordination number": {"bar": "missed, with an error in a change of 13% (15% among films), against a bar of 10% and 69% for predicting no change", "least_change_taken_as_resolved": "17%"}}}, "atoms_in_the_cell": {"Al": 3, "In": 15, "O": 56, "Zn": 29}, "density_g_per_cm3": 5.914, "youngs_modulus_gpa": 81.536, "mean_coordination": 4.574, "mean_bond_length_angstrom": 2.042, "formation_energy_ev_per_atom": -1.72, "bulk_modulus_gpa": 93.511, "shear_modulus_gpa": 30.094, "failures": [], "structure_from_the_learned_potential": {"cubic_cell_side_angstrom": 10.927, "positions_angstrom": {"Al": [[5.107, 1.359, 5.364], [5.269, 6.246, 0.906], [7.825, 8.025, 6.187]], "In": [[10.529, 8.975, 6.327], [8.639, 9.289, 9.224], [0.333, 3.121, 2.41], [2.325, 6.013, 0.607], [2.812, 3.978, 5.128], [6.511, 9.552, 4.033], [2.36, 8.508, 9.489], [7.926, 6.014, 8.42], [5.072, 2.869, 7.969], [8.146, 2.215, 2.94], [1.949, 2.261, 7.681], [10.615, 5.089, 6.264], [5.225, 9.67, 7.364], [9.238, 2.86, 8.365], [7.407, 3.506, 0.096]], "O": [[0.661, 10.781, 5.503], [4.871, 1.286, 0.147], [1.906, 5.81, 5.864], [0.851, 8.125, 4.88], [0.932, 7.405, 10.645], [4.276, 9.161, 9.102], [8.98, 1.88, 6.451], [4.31, 7.741, 0.892], [9.595, 6.475, 1.721], [7.779, 0.455, 4.025], [7.867, 8.925, 2.508], [2.475, 10.604, 2.768], [8.052, 1.817, 9.814], [10.151, 1.801, 3.569], [3.363, 1.418, 5.839], [9.604, 10.303, 7.664], [4.586, 4.926, 4.504], [0.85, 4.438, 0.638], [6.024, 2.604, 6.193], [10.665, 5.02, 4.152], [0.875, 3.131, 6.1], [7.092, 8.648, 7.689], [2.878, 2.516, 9.667], [8.632, 9.311, 5.298], [6.078, 5.708, 7.444], [7.691, 4.04, 4.045], [9.226, 7.037, 6.651], [3.36, 3.868, 7.265], [5.094, 0.783, 8.364], [5.393, 10.164, 2.318], [2.185, 3.067, 3.353], [9.18, 3.681, 1.592], [0.4, 1.614, 0.863], [1.719, 7.057, 2.301], [2.52, 10.061, 0.036], [8.746, 4.54, 9.818], [10.244, 10.247, 10.327], [6.894, 9.827, 10.279], [4.849, 1.798, 3.707], [0.371, 5.18, 8.254], [10.805, 9.628, 2.3], [5.694, 3.841, 9.665], [1.066, 8.175, 7.819], [6.472, 5.894, 2.105], [8.722, 4.446, 7.093], [3.148, 6.33, 9.338], [8.271, 0.679, 1.454], [2.05, 0.189, 8.205], [9.085, 7.305, 9.558], [3.577, 9.063, 6.183], [5.922, 10.735, 5.715], [6.206, 6.558, 10.314], [0.13, 2.105, 8.909], [6.479, 7.661, 5.104], [6.379, 2.969, 1.794], [4.091, 4.913, 0.878]], "Zn": [[7.743, 3.352, 5.818], [9.053, 5.068, 3.094], [7.049, 10.118, 1.223], [5.833, 4.297, 3.191], [1.01, 6.439, 3.898], [9.567, 0.999, 0.111], [9.216, 10.461, 2.964], [0.193, 0.038, 8.759], [8.24, 0.191, 5.977], [4.959, 5.744, 9.019], [2.248, 5.375, 7.93], [3.645, 9.427, 1.652], [5.318, 1.213, 1.989], [6.367, 0.769, 9.854], [0.077, 7.875, 1.481], [5.536, 8.391, 10.281], [2.93, 1.322, 3.585], [1.024, 10.707, 1.09], [1.145, 2.837, 10.466], [3.485, 0.449, 9.765], [2.311, 7.682, 6.203], [10.874, 6.915, 8.983], [1.144, 9.722, 3.83], [7.841, 7.16, 2.009], [4.259, 3.184, 0.021], [9.959, 5.165, 0.298], [5.56, 6.052, 5.622], [2.454, 10.619, 6.307], [10.715, 1.648, 5.389]]}}, "structure_relaxed_by_dft": {"cubic_cell_side_angstrom": 10.887, "positions_angstrom": {"Al": [[5.102, 1.327, 5.374], [5.272, 6.182, 0.867], [7.851, 7.936, 6.116]], "In": [[10.502, 8.956, 6.275], [8.607, 9.243, 9.173], [0.312, 3.132, 2.415], [2.312, 6.022, 0.6], [2.759, 3.995, 5.111], [6.549, 9.52, 4.022], [2.291, 8.516, 9.427], [7.733, 5.988, 8.518], [5.053, 2.859, 7.96], [8.097, 2.251, 2.975], [1.963, 2.201, 7.625], [10.529, 5.128, 6.23], [5.238, 9.567, 7.34], [9.266, 2.951, 8.35], [7.397, 3.462, 0.134]], "O": [[0.675, 10.74, 5.482], [4.872, 1.259, 0.152], [1.837, 5.775, 5.888], [0.864, 8.09, 4.834], [0.882, 7.388, 10.586], [4.245, 9.039, 9.031], [8.966, 1.932, 6.451], [4.323, 7.678, 0.901], [9.566, 6.492, 1.739], [7.729, 0.506, 4.045], [7.918, 8.935, 2.493], [2.517, 10.567, 2.771], [8.062, 1.827, 9.754], [10.115, 1.739, 3.542], [3.352, 1.37, 5.85], [9.539, 10.282, 7.614], [4.51, 4.934, 4.448], [0.858, 4.439, 0.649], [6.003, 2.583, 6.191], [10.632, 4.955, 4.104], [0.868, 3.124, 6.086], [7.095, 8.491, 7.644], [2.899, 2.493, 9.606], [8.582, 9.302, 5.275], [5.963, 5.643, 7.408], [7.631, 4.076, 4.058], [9.323, 7.027, 6.505], [3.349, 3.849, 7.231], [5.081, 0.75, 8.331], [5.412, 10.089, 2.308], [2.161, 3.051, 3.352], [9.149, 3.678, 1.621], [0.419, 1.633, 0.857], [1.732, 7.106, 2.272], [2.544, 10.004, 0.044], [8.7, 4.545, 9.836], [10.185, 10.181, 10.287], [6.87, 9.79, 10.224], [4.837, 1.78, 3.721], [0.294, 5.076, 8.254], [10.789, 9.655, 2.279], [5.704, 3.831, 9.644], [1.037, 8.128, 7.767], [6.516, 5.815, 2.016], [8.625, 4.518, 7.108], [3.053, 6.288, 9.331], [8.235, 0.747, 1.449], [2.038, 0.123, 8.19], [9.022, 7.263, 9.505], [3.601, 8.972, 6.134], [5.916, 10.663, 5.721], [6.162, 6.523, 10.207], [0.157, 2.091, 8.875], [6.518, 7.571, 5.02], [6.332, 2.951, 1.81], [4.069, 4.88, 0.879]], "Zn": [[7.699, 3.385, 5.835], [8.979, 5.104, 3.093], [7.076, 10.11, 1.208], [5.764, 4.278, 3.171], [0.935, 6.437, 3.811], [9.556, 0.993, 0.108], [9.242, 10.536, 2.977], [0.164, 0.054, 8.727], [8.213, 0.226, 6.002], [4.83, 5.718, 8.957], [2.174, 5.287, 7.935], [3.658, 9.36, 1.673], [5.304, 1.178, 2.003], [6.383, 0.786, 9.796], [0.051, 7.924, 1.432], [5.499, 8.39, 10.284], [2.915, 1.318, 3.63], [1.099, 10.727, 1.117], [1.169, 2.857, 10.417], [3.502, 0.427, 9.731], [2.314, 7.616, 6.153], [10.802, 6.852, 8.921], [1.169, 9.675, 3.797], [7.793, 7.182, 1.981], [4.261, 3.152, 0.039], [9.932, 5.188, 0.319], [5.523, 6.024, 5.577], [2.463, 10.515, 6.292], [10.675, 1.647, 5.374]]}}, "run_times": ["melt and quench on the learned potential PET-MAD-S 1.6 (with VASP's single points, to correct its pressure), 6 runs (101 to 103 atoms): 3,167 to 7,712 s each on 16 vCPUs (AMD EPYC).", "r²SCAN+rVV10 relaxation in VASP, 6 runs (101 to 103 atoms): 932 to 4,572 s each on 16 vCPUs (AMD EPYC, Intel Xeon).", "r²SCAN response to a field in VASP, 4 runs (101 atoms): 2,423 to 4,435 s each on 16 vCPUs (AMD EPYC).", "r²SCAN+rVV10 force constants in VASP, 4 runs (101 atoms): 1,680 to 2,335 s each on 16 vCPUs (AMD EPYC).", "r²SCAN+rVV10 elastic constants in VASP, 6 runs (101 to 103 atoms): 2,291 to 3,394 s each on 16 vCPUs (AMD EPYC, Intel Xeon).", "HSE06 levels in VASP, 4 runs (101 atoms): 225 to 1,142 s each on 16 vCPUs (AMD EPYC, Intel Xeon).", "r²SCAN optical spectrum in VASP, 4 runs (101 atoms): 1,485 to 2,636 s each on 16 vCPUs (AMD EPYC)."]}